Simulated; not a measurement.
{"formula": "C15H10BrClO3", "space_group": "P-1", "property": "relaxed structure and formation energy", "method": {"name": "r²SCAN+rVV10", "program": "dft", "known_error": "On molecular and organic crystals with hydrogen in our tests, none with a Hubbard U, it put 14 formation energies 0.1 eV per atom below their measured enthalpies, and made volumes 5% too small, on average. Its competing phases and elements may have used any of our builds. Put on one zero, their energies agreed within 0.13 meV per atom in nine of ten, but about one magnetic run in fifty ended in another state."}, "notes": ["The hull is built from a list of measured and predicted phases of these elements, in the same method. Most of those were relaxed by a learned potential and then loosely by DFT, which in a few left the potential's cell as it was.", "The formation energy leaves out zero-point energy, which matters with so much hydrogen.", "The cohesive energy is relative to free atoms, and not to free molecules.", "An organic compound can lie far above the hull and still keep, since its bonds change only over high barriers.", "The groups are judged by their atoms' distances, and leave out bonds to metals.", "A label such as C1 counts that element's sites, in the structure's order.", "The formation energy is relative to graphite, H₂ molecules, O₂ molecules, solid Br₂ and Cl₂ molecules.", "Our list of phases has no other structure of this formula, so none was compared.", "In a crystal of molecules, the gap in r²SCAN+rVV10 was typically 35 to 45% narrower than by G₀W₀ in our tests."], "structure": {"cell": {"a": 6.609, "b": 9.875, "c": 10.647, "alpha": 90.85, "beta": 107.23, "gamma": 92.78}, "sites": [["C", "2i", 0.0056, 0.4566, 0.1757], ["C", "2i", 0.021, 0.0787, 0.6854], ["C", "2i", 0.0468, 0.7629, 1.001], ["C", "2i", 0.082, 0.2576, 0.4978], ["C", "2i", 0.0927, 0.7359, 0.4551], ["C", "2i", 0.1258, 0.8244, 0.3621], ["C", "2i", 0.1461, 0.2638, 0.0966], ["C", "2i", 0.1734, 0.374, 0.1847], ["C", "2i", 0.1868, 0.568, 0.9216], ["C", "2i", 0.1982, 0.0702, 0.64], ["C", "2i", 0.2088, 0.677, 0.0093], ["C", "2i", 0.2263, 0.1598, 0.5452], ["C", "2i", 0.3146, 0.1679, 0.1044], ["C", "2i", 0.3308, 0.8745, 0.7941], ["C", "2i", 0.3607, 0.9702, 0.6898], ["H", "2i", -0.0061, 0.0096, 0.7578], ["H", "2i", 0.0242, 0.5421, 0.2441], ["H", "2i", 0.0675, 0.8509, 0.066], ["H", "2i", 0.103, 0.3279, 0.425], ["H", "2i", 0.1817, 0.8136, 0.7581], ["H", "2i", 0.265, 0.8194, 0.329], ["H", "2i", 0.3165, 0.503, 0.9286], ["H", "2i", 0.3241, 0.3936, 0.2597], ["H", "2i", 0.3613, 0.1503, 0.5082], ["H", "2i", 0.3313, 0.9327, 0.8825], ["O", "2i", 0.284, 0.0566, 0.0505], ["O", "2i", 0.4838, 0.0355, 0.3485], ["O", "2i", 0.4939, 0.7808, 0.8229], ["Br", "2i", 0.4691, 0.711, 0.1446], ["Cl", "2i", 0.2757, 0.6142, 0.5157]], "relaxed_in": "r²SCAN+rVV10", "before_relaxation": {"source": "a measured one from the Crystallography Open Database", "space_group": "P-1", "cell": {"a": 6.68, "b": 10.024, "c": 10.785, "alpha": 90.98, "beta": 107.57, "gamma": 92.14}, "sites": [["C", "2i", 0.0097, 0.4537, 0.1758], ["C", "2i", 0.0261, 0.0829, 0.6863], ["C", "2i", 0.0463, 0.7628, 0.9976], ["C", "2i", 0.0796, 0.2575, 0.5003], ["C", "2i", 0.0919, 0.7359, 0.4529], ["C", "2i", 0.1213, 0.8214, 0.3611], ["C", "2i", 0.1452, 0.2618, 0.0983], ["C", "2i", 0.1742, 0.3704, 0.1848], ["C", "2i", 0.1816, 0.5692, 0.9199], ["C", "2i", 0.1999, 0.0743, 0.6411], ["C", "2i", 0.2052, 0.6763, 0.0056], ["C", "2i", 0.2243, 0.1618, 0.5472], ["C", "2i", 0.312, 0.1653, 0.1055], ["C", "2i", 0.3361, 0.88, 0.7928], ["C", "2i", 0.3632, 0.9746, 0.6905], ["H", "2i", 0.0081, 0.023, 0.7498], ["H", "2i", 0.028, 0.5271, 0.2356], ["H", "2i", 0.0671, 0.8375, 0.0562], ["H", "2i", 0.0971, 0.3179, 0.437], ["H", "2i", 0.1969, 0.8322, 0.7612], ["H", "2i", 0.24, 0.8152, 0.3305], ["H", "2i", 0.2944, 0.5121, 0.9261], ["H", "2i", 0.3057, 0.3874, 0.2496], ["H", "2i", 0.3416, 0.1554, 0.5152], ["H", "2i", 0.3427, 0.9313, 0.8734], ["O", "2i", 0.2819, 0.0576, 0.0509], ["O", "2i", 0.4845, 0.0307, 0.3481], ["O", "2i", 0.4981, 0.7859, 0.8201], ["Br", "2i", 0.4644, 0.7073, 0.1393], ["Cl", "2i", 0.2758, 0.6156, 0.5128]]}}, "values": {"formation_energy_eV_per_atom": -0.18, "energy_above_hull_meV_per_atom": 251, "cohesive_energy_eV_per_atom": 5.19, "band_gap_eV": 3.19, "gap_is_direct": false, "least_direct_gap_eV": 3.23, "density_g_per_cm3": 1.77, "volume_Å3_per_atom": 11.04, "magnetic_order": "none", "covalent_groups_of_non_metals_per_formula_unit": {"C15H10BrClO3": 1}, "dimensions_of_bonding": 0, "is_polar": false, "nearest_neighbours_Å": {"C–H": 1.08, "C–O": 1.21, "C–C": 1.38, "C–Cl": 1.74, "C–Br": 1.9}, "neighbours": {"C1, C2, C3, C4, C6, C8, C9 and C12": "1 H at 1.08 Å and 2 C at 1.38 to 1.40 Å (C–C–C 119 to 121°)", "C5": "2 C at 1.39 Å (122° apart) and 1 Cl at 1.74 Å", "C7 and C10": "3 C at 1.40 to 1.48 Å", "C11": "2 C at 1.38 and 1.39 Å (122° apart) and 1 Br at 1.90 Å", "C13": "2 O at 1.21 and 1.34 Å (124° apart) and 1 C at 1.48 Å", "C14": "2 H at 1.09 Å (109° apart), 1 O at 1.42 Å and 1 C at 1.52 Å (O–C–C 110°)", "C15": "1 O at 1.22 Å and 2 C at 1.48 and 1.52 Å", "H1, H2, H3, H4, H5, H6, H7, H8, H9 and H10": "1 C at 1.08 to 1.09 Å", "O1 and O2": "1 C at 1.21 to 1.22 Å", "O3": "2 C at 1.34 and 1.42 Å (115° apart)", "Br": "1 C at 1.90 Å", "Cl": "1 C at 1.74 Å"}, "lowest_mixture_of_other_formulas": [{"formula": "C", "share_of_atoms": 0.483}, {"formula": "(H3O)Br·2H2O", "space_group": "Cc", "share_of_atoms": 0.183, "formation_energy_eV_per_atom": -0.978, "structure_is_from": "the Materials Project"}, {"formula": "(H3O)Cl", "space_group": "R3m", "share_of_atoms": 0.167, "formation_energy_eV_per_atom": -0.969, "structure_is_from": "the Materials Project"}, {"formula": "CH4", "space_group": "I-43m", "share_of_atoms": 0.083, "formation_energy_eV_per_atom": -0.258, "structure_is_from": "the Materials Project"}, {"formula": "(H3O)Br", "space_group": "R3m", "share_of_atoms": 0.083, "formation_energy_eV_per_atom": -0.827, "structure_is_from": "the Materials Project"}], "energy_above_that_mixture_meV_per_atom": 251}, "measured": ["Measured at 130 K: a = 6.680 Å, b = 10.024 Å, c = 10.785 Å, α = 90.98°, β = 107.57° and γ = 92.14° (Khan et al., Acta Crystallographica E, 2014; COD 2240053). The relaxed volume is 3.6% smaller. In the measured cell, the relaxed fractional coordinates put every atom but H within 0.07 Å of its measured place, and every H within 0.21 Å. A measured place of H is often rough, above all where it was found with X-rays, which hardly see H and put it too near the atom that it is bonded to."], "notes_on_the_results": {"notes": ["DFT reaches this structure both by itself and after a learned potential has taken the relaxation's first steps. No distortion of lower symmetry was looked for, except any that an order of spins or orbitals brings, so the crystal may be unstable against one.", "The strongest bonds, judged by their lengths, form separate C₁₅H₁₀O₃BrCl groups, and the shortest contact between those is H–O at 2.26 Å. Between atoms other than H it is C–O at 3.11 Å.", "No moments survive from a start with parallel spins.", "The band gap is indirect, from the zone-boundary point k = (0.5, 0, 0) to the zone-boundary point k = (0.5, 0, −0.5). The least direct gap lies at a point near k = (−0.48, 0.14, 0.34). Here k is in the reciprocal axes of the conventional cell."]}, "run_times": {"relaxation_and_ground_state": ["The learned potential PET-MAD, first guess at the structure, which DFT may not use (60 atoms): 33 s on 4 vCPUs (Intel Xeon).", "r²SCAN+rVV10 single point, 2 runs (60 atoms, spin-polarised): 14 s (16 k-points) and 29 s (18 k-points) on 16 vCPUs.", "r²SCAN+rVV10 relaxation, 5 runs (60 atoms): from 17 s (16 k-points, 2 steps) to 70 s (16 k-points, 13 steps) on 16 vCPUs (Intel Xeon), summing to 3.5 min.", "r²SCAN+rVV10 single point with band energies, 3 runs (60 atoms, 16 k-points): from 16 s (bands at 15 k-points) to 33 s (bands at 66 k-points) on 16 vCPUs (Intel Xeon), summing to 80 s.", "Together these used 90 vCPU-minutes."]}}